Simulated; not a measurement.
{"formula": "BaLa2Ti3O10", "space_group": "Cmcm", "property": "electronic permittivity and Born charges", "method": {"name": "HSE06 perturbation theory, with the ions held, on the structure from r²SCAN", "program": "dft", "known_error": "In our tests of HSE06 on 19 crystals without moments, the electronic permittivity was typically 2% from the measured one, and at worst 35% too low."}, "notes": ["The indices and the reflectance, at normal incidence, hold well below the gap and above the vibrations, and the polarisability is by Clausius and Mossotti's relation. A single permittivity is a mean over directions, and the single index and the reflectance follow from the mean electronic permittivity. The principal indices are listed lowest first, and the birefringence is their spread.", "Tensors have x along a and y in the plane of a and b, and a Born tensor is that of the atom at its site's listed position, with a row for each direction of the field. An element's sites are numbered in the structure's order.", "The structure's stability wasn't tested in HSE06.", "The remaining notes are on the crystal's structure and ground state.", "The gap in r²SCAN is typically 20 to 30% too narrow, by our tests."], "values": {"electronic_permittivity": 4.57, "refractive_index": 2.14, "principal_refractive_indices": [2.093, 2.147, 2.17], "birefringence": 0.077, "reflectance_below_the_gap": 0.131, "electronic_polarisability_Å3_per_formula_unit": 27.6, "electronic_permittivity_tensor": [[4.61, 0, 0], [0, 4.38, 0], [0, 0, 4.71]], "born_charges_e": [{"site": "Ba", "mean": 2.95, "tensor": [[2.49, 0, 0], [0, 3.4, 0], [0, 0, 2.98]]}, {"site": "La1", "mean": 4.07, "tensor": [[4.47, 0, 0], [0, 3.78, 0], [0, 0, 3.96]]}, {"site": "La2", "mean": 4.07, "tensor": [[4.41, 0, 0], [0, 3.27, 0], [0, 0, 4.53]]}, {"site": "Ti1", "mean": 5.96, "tensor": [[6.45, 0, 0], [0, 5.2, 0], [0, -0.09, 6.24]]}, {"site": "Ti2", "mean": 5.34, "tensor": [[5.3, 0, 0], [0, 5.02, 0.29], [0, 0.04, 5.7]]}, {"site": "O1", "mean": -2.97, "tensor": [[-5.21, 0, 0], [0, -1.69, 0.12], [0, 0.06, -2.01]]}, {"site": "O2", "mean": -2.84, "tensor": [[-1.75, 0, 0], [0, -1.7, 0], [0, 0, -5.07]]}, {"site": "O3", "mean": -2.83, "tensor": [[-2.43, 0, 0], [0, -1.86, 0], [0, 0, -4.21]]}, {"site": "O4", "mean": -3.0, "tensor": [[-2.24, 0, 0], [0, -1.78, 0], [0, 0, -4.98]]}, {"site": "O5", "mean": -2.82, "tensor": [[-2.54, 0, 0], [0, -3.53, -0.27], [0, -0.38, -2.39]]}, {"site": "O6", "mean": -2.44, "tensor": [[-1.47, 0, 0], [0, -4.04, -0.25], [0, -0.5, -1.81]]}, {"site": "O7", "mean": -2.79, "tensor": [[-4.38, 0, 0], [0, -1.75, 0.07], [0, -0.01, -2.22]]}]}, "structure": {"cell": {"a": 3.914, "b": 28.37, "c": 7.679}, "sites": [["Ba", "4c", 0, 0.2589, 0.25], ["La", "4c", 0, 0.4266, 0.25], ["La", "4c", 0, 0.579, 0.25], ["Ti", "4a", 0, 0, 0], ["Ti", "8f", 0, 0.1473, 0.5039], ["O", "4b", 0, 0.5, 0], ["O", "4c", 0, 0.1456, 0.25], ["O", "4c", 0, 0.875, 0.25], ["O", "4c", 0, 0.9865, 0.25], ["O", "8f", 0, 0.0669, 0.0424], ["O", "8f", 0, 0.2081, 0.5433], ["O", "8f", 0, 0.367, 0.0064]], "relaxed_in": "r²SCAN", "starting_structure": "a calculated one from the Materials Project"}, "ground_state": {"method": "r²SCAN", "program": "dft", "energy_above_hull_meV_per_atom": 0, "magnetic_order": "none"}, "run_times": {"this_property": ["HSE06 single point (32 atoms, 15 k-points): 38 s on 16 vCPUs (AMD EPYC).", "HSE06 DFPT permittivity and Born charges with their ground state (32 atoms, 15 k-points): 10 min on 32 vCPUs (AMD EPYC).", "Together these used 5.5 vCPU-hours."]}}